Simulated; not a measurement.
{"formula": "RuGe", "space_group": "P2_13", "property": "point defect", "of": {"defect": "C on Ge's site"}, "method": {"name": "HSE06 supercell at one k-point, with the atoms held where r²SCAN left them after a search in PBEsol, and corrected for its size", "program": "VASP 6.6.1, with our DFT code for the band gap and the permittivities, and pydefect 0.10.1 for the correction", "known_error": "This sort of defect wasn't checked systematically, but donors' levels deeper than 0.1 eV were 0.3 eV from measured ones on average, and anion vacancies' 0.5 eV."}, "notes": ["Charges from +2 to −2 were calculated, in a supercell of 64 atoms whose images lie 9.7 Å apart. There, at one mean-value k-point, away from Γ, VASP relaxed 13 defect structures with PBEsol, and then, with r²SCAN, the best at each charge that the defect held. A relaxation stops, often at its first step in the second functional, once it is predicted to gain under 4 meV more in the first or 8 meV in the second, and that gain is counted. One that runs out of steps may have up to 50 meV left. The size correction (after Kumagai and Oba) uses a static permittivity of 54, from our DFT code's perturbation theory with r²SCAN. That functional gives this crystal a direct gap of only 0.29 eV, so the permittivity is a rough one, from a coarse k-mesh that avoids the points of high symmetry.", "VASP then ran HSE06 on one of the defect's structures and on the perfect cell, with the atoms held. Those are the states that were stable in r²SCAN or might become so, and the hybrid hasn't tested any other charge. The valence-band top is the perfect cell's highest level, moved by r²SCAN's step from its k-point to the true top, and the gap of 0.6 eV is HSE06's by our DFT code.", "An electron that might trap itself beside it wasn't sought. Only the nearest neighbours are listed, so longer bonds may be left out.", "The remaining notes are on the crystal's structure and ground state.", "In an intermetallic compound, boride, carbide or silicide of a transition metal, the gap in r²SCAN can be too wide as well as too narrow."], "caution": "The crystal's structure or ground state is in some doubt; see the notes after the results.", "values": {"host_band_gap_eV": 0.61, "stable_charges": [0], "transition_levels": []}, "structure": {"cell": {"a": 4.854}, "sites": [["Ru", "4a", 0.3727, 0.3727, 0.3727], ["Ge", "4a", 0.6639, 0.6639, 0.6639]], "relaxed_in": "r²SCAN", "starting_structure": "a calculated one from the Materials Project"}, "ground_state": {"method": "r²SCAN", "program": "our DFT code", "energy_above_hull_meV_per_atom": 7, "magnetic_order": "none"}, "notes_on_the_results": {"notes": ["The defect is neutral at every Fermi level, with no level found in the gap. No positive state was found to be stable in the gap. No negative state was found to be stable in the gap.", "Counting from the valence-band top, the study from r²SCAN's energies, in the same gap, has no level in the gap.", "At a charge of 0, it has 7 Ru at 2.09 to 2.98 Å, where Ge had 7 Ru at 2.45 to 2.80 Å, and lies 0.3 Å off the site.", "The remaining notes are on the crystal's structure and ground state.", "Learned potentials relaxed some other structures of this formula and put them higher, and DFT didn't calculate them, so one may still be lower."]}, "run_times": {"this_property": ["Our DFT code, r²SCAN single point (8 atoms, 5×5×5 k-mesh): 4 s on 4 vCPUs (AMD EPYC 9R45).", "Our DFT code, HSE06 single point with band energies, 4 runs (8 atoms, 128 k-points): from 33 s (bands at 2 k-points) to 2.5 min (bands at 15 k-points) on 16 vCPUs (AMD EPYC), summing to 7.3 min.", "Our DFT code, r²SCAN single point with band energies (8 atoms, 250 k-points, bands at 4 k-points): 8 s on 4 vCPUs (AMD EPYC).", "Our DFT code, r²SCAN DFPT permittivity and Born charges with their ground state (8 atoms, 5×5×5 k-mesh): 4.9 min on 4 vCPUs (AMD EPYC).", "Our DFT code, r²SCAN DFPT Γ-point phonons with their ground state (8 atoms, 5×5×5 k-mesh): 17 min on 4 vCPUs (AMD EPYC).", "pydefect, finite-size charge corrections, 12 runs: 2 to 3 s each on 4 vCPUs (AMD EPYC), summing to 25 s.", "Its runs, timed or not, include those on the perfect crystal, and the semilocal search for the defect's structures."]}}